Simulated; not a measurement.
{"formula": "TiMnSi", "space_group": "Pnma", "property": "magnetic ground state among collinear orders", "method": {"name": "r²SCAN", "program": "dft", "known_error": "On metals of V to Ni other than oxides and halides in our tests, it told rightly whether a magnet has a net moment or is an antiferromagnet in 82 of 96, made strong magnets' net moments 14% too large on average, and gave moments to 13 of 22 that have no magnetic order. Its competing phases and elements may have used any of our builds. Put on one zero, their energies agreed within 0.13 meV per atom in nine of ten, but about one magnetic run in fifty ended in another state."}, "notes": ["The moments are spins alone, and a site's is that within a sphere whose radius is about 0.4 of its atom's shortest bond.", "Plain r²SCAN's moments in the antiferromagnetic metals that we tested were about right where the measured ones are large, but 1 to 2 μB too high where those are about 2 μB or less. Plain r²SCAN also gives moments, small or large, to many metals that have no magnetic order."], "caution": "Some of these results are doubtful; see the notes after them.", "values": {"magnetic_order": "antiferromagnetic", "kind_of_order_is_decided_in_this_method": true, "net_moment_μB_per_formula_unit": 0.0, "site_moments_μB": {"Ti": [0.34, -0.34], "Mn": [2.9, -2.9]}, "list_of_orders": [{"order": "the ground state's order (spins opposed in all of the Mn–Mn pairs at 2.73 Å and none at 4.20 Å)", "energy_meV_per_magnetic_atom": -113}, {"order": "spins opposed in none of the Mn–Mn pairs at 2.73 Å and all at 4.20 Å", "energy_meV_per_magnetic_atom": -19.3}, {"order": "parallel spins", "energy_meV_per_magnetic_atom": 0}, {"order": "spins opposed in all of the Mn–Mn pairs at 2.73 Å and all at 4.20 Å", "energy_meV_per_magnetic_atom": 42}]}, "structure": {"cell": {"a": 6.188, "b": 3.689, "c": 7.439}, "sites": [["Ti", "4c", 0.0309, 0.25, 0.1779], ["Mn", "4c", 0.146, 0.25, 0.5591], ["Si", "4c", 0.2604, 0.25, 0.869]], "relaxed_in": "r²SCAN", "starting_structure": "a calculated one from the Alexandria database"}, "ground_state": {"method": "r²SCAN", "program": "dft", "energy_above_hull_meV_per_atom": 13}, "notes_on_the_results": {"notes": ["By their coarse meshes of k-points, the list's energies can be several meV off.", "The crystal lies 13 meV per atom above another structure of this formula, one built by analogy with a form of TiReSi, in space group P-62m.", "Spins are opposed in all of the Mn–Mn pairs at 2.73 Å and in none at 3.69 Å. The spins form alternating (010) layers, 1.8 Å apart.", "This is the lowest state found from 30 collinear starts. The list's distances and energies, per Mn, are from rougher runs with fewer k-points, on one structure close to the final one. With the two compared states relaxed and with the full k-points, this state lies 81 meV per Mn below parallel spins. The list leaves out further states, from +90 up."]}}